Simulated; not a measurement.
{"about": "The threshold displacement energy is the least kinetic energy that one atom of a crystal has to be given for a defect to be left behind. It decides which ions and electrons damage the crystal in plasma etching, ion implantation and electron microscopy, and it depends strongly on the direction of the kick.", "case": "N off the threefold axes, bonded to 3 Si, in Si3N4 (β-Si₃N₄ structure), kicked in one direction (random direction 6, along [−0.17 0.03 0.14 1], 56° from pointing at a bonded neighbour)", "series": ["Displacing N off the threefold axes, bonded to 3 Si, in Si3N4 (β-Si₃N₄ structure), as the kick's direction (indexed in hexagonal axes) changes", "Displacing an atom X off the threefold axes, bonded to 3 A, in crystals A3X4 of the β-Si₃N₄ structure, with the kick's direction fixed (random direction 6, along [−0.17 0.03 0.14 1], 56° from pointing at a bonded neighbour), as the crystal changes"], "method": "Born–Oppenheimer molecular dynamics in r²SCAN, in VASP (plane waves to 400 eV, the PAW files Si_GW, N_GW_new, the Γ point alone, no spin, and Gaussian smearing of 0.1 eV), in a cell of 182 atoms at the lattice constants of r²SCAN. One atom of the relaxed crystal is given the kick, and our own velocity Verlet integrator moves the atoms on VASP's forces. Friction on the half of the atoms that lie farthest from the kick stands in for the rest of the crystal. A trajectory ends once every atom is back on a site of its own element, though not necessarily its first one, or once the damage has stopped changing. What is left is then relaxed, and counts as damage if an atom is still out of place and the cell lies over 0.5 eV above the perfect one. The kick is raised in strides of 20%, or more while no atom gets far, and the first stride that leaves damage is halved. Where an atom first went over 1.8 bonds and came back, at under two thirds of the threshold, the kicks 9.5% on either side are tried too.", "limits": "The nuclei are classical and start at rest, with no thermal or zero-point motion, which would blur the threshold. The electrons stay in their lowest state without spin, so excited states and doping play no part. The cell as a whole is neutral, though a vacancy and an interstitial in it can take opposite charges. Damage counts as lasting if it's still there at the end, however small the barrier to its healing, so much of it may not survive at room temperature. A stronger kick doesn't always leave more damage, and a narrow window of damage can be missed between the kicks that were tried, or below them.", "tests_of_the_method": "The cell's size, the friction and the rules for ending a trajectory were tested without DFT, on 180 thresholds in eight classical models of Si, diamond, SiC, GaN, CdTe, quartz and MgO, against longer runs in cells of about 4,000 atoms with no friction, and with the damage relaxed in both. Of the thresholds for any damage, 60% were the same and 86% within 20%, but 8% differed by over a factor of 1.5, and those for a vacancy and an interstitial did about as well. In the same models a search in steps of 9.5% found a lower window of damage in a tenth of the cases, a median 30% lower. The PAW files' errors at short range are from two free atoms' energy in r²SCAN, in VASP at 400 eV, less that with all electrons, in PySCF. Of 24 relaxed vacancy–interstitial pairs that were drawn at random (in Al2O3, AlN, GaAs, Ge, MgO, Si3N4, SiC, SiGe, SiO2), and run for 0.5 ps at about 250 K, 24 lasted. ", "lab_check": "In crystals of this sort these thresholds haven't been checked against measurements. In oxides, the same method's least thresholds for O came out 60% and 72% under two measured ones.", "crystal_in_r²SCAN": {"name": "Si3N4 (β-Si₃N₄ structure)", "axes_in_which_directions_are_indexed_Å": {"a": [7.602, 0.0, 0.0], "b": [-3.801, 6.584, 0.0], "c": [0.0, 0.0, 2.905]}, "volume_per_atom_Å³": 10.39, "masses_Da": {"Si": 28.08, "N": 14.01}, "shortest_distance_between_the_supercell's_images_Å": 13.2, "the_struck_atom's_bonds_Å": {"Si": [1.73, 1.74, 1.74]}, "the_struck_atom's_Bader_charge": -2.31, "mean_Bader_charges": {"Si": 3.08, "N": -2.31}}, "direction": {"name": "random direction 6, along [−0.17 0.03 0.14 1], 56° from pointing at a bonded neighbour", "unit_vector": [-0.546, -0.206, 0.812], "atoms_near_its_line": [{"element": "Si", "ahead_Å": 0.46, "aside_Å": 1.67}, {"element": "Si", "ahead_Å": 0.97, "aside_Å": 1.44}, {"element": "N", "ahead_Å": 2.36, "aside_Å": 1.69}]}, "threshold_displacement_energy_in_r²SCAN": {"for_any_lasting_damage": {"eV": 19.7, "between_eV": [18.8, 20.6]}, "for_a_vacancy_and_an_interstitial": {"eV": 19.7, "between_eV": [18.8, 20.6]}, "about": "Each is the middle of the two kicks that it lies between. The second needs an empty site: one that is left over when as many sites as possible are each given an atom of their own, within 0.8 of their shortest bond, or 0.65 for an atom of another element that has a nearer site. The second is usually sought up to three times the first, or 153 eV. The first also counts switched bonds and swapped atoms, if they cost over 0.5 eV. Either counts damage among any of the crystal's elements, and not only the struck one."}, "kicks_tried_in_r²SCAN": [{"kick_eV": 11.9, "outcome": "no damage: the crystal healed", "farthest_move_of_the_struck_atom_Å": 2.11, "most_kinetic_energy_of_another_atom_eV": 1.5, "fs": 156, "steps": 71, "drift_in_energy_as_percent_of_the_kick": 2.2}, {"kick_eV": 14.3, "outcome": "no damage: the crystal healed", "farthest_move_of_the_struck_atom_Å": 2.73, "most_kinetic_energy_of_another_atom_eV": 1.8, "fs": 188, "steps": 82, "drift_in_energy_as_percent_of_the_kick": 1.6}, {"kick_eV": 17.2, "outcome": "no damage: the crystal healed", "farthest_move_of_the_struck_atom_Å": 3.09, "most_kinetic_energy_of_another_atom_eV": 1.3, "fs": 166, "steps": 81, "drift_in_energy_as_percent_of_the_kick": 2.0}, {"kick_eV": 18.8, "outcome": "no damage: the crystal healed", "farthest_move_of_the_struck_atom_Å": 3.33, "most_kinetic_energy_of_another_atom_eV": 1.6, "fs": 159, "steps": 88, "drift_in_energy_as_percent_of_the_kick": 1.3}, {"kick_eV": 20.6, "outcome": "damage (empty sites: 1 N; atoms between sites or sharing one: 1 N and 1 Si)", "farthest_move_of_the_struck_atom_Å": 4.92, "most_kinetic_energy_of_another_atom_eV": 1.2, "stored_energy_eV": 9.97, "fs": 279, "steps": 115, "drift_in_energy_as_percent_of_the_kick": 1.1}], "course_of_the_weakest_damaging_kick_in_r²SCAN": {"kick_eV": 20.6, "columns": ["fs", "the struck atom's distance from its site, Å", "its kinetic energy, eV", "the cell's potential energy, eV"], "rows": [[2.67, 0.44, 18.52, 2.09], [4.02, 0.65, 16.71, 3.84], [5.41, 0.86, 14.99, 5.42], [7.64, 1.16, 12.77, 7.3], [11.77, 1.66, 9.51, 10.08], [17.56, 2.26, 8.23, 11.05], [26.14, 3.05, 5.22, 13.44], [39.57, 3.83, 2.74, 15.58], [59.74, 4.6, 0.25, 15.69], [87.72, 4.78, 0.28, 16.23], [129.63, 4.71, 0.18, 15.1], [195.42, 4.17, 0.06, 13.94]], "highest_potential_energy": {"eV": 16.46, "as_percent_of_the_kick": 80, "fs": 84.9, "the_struck_atom's_distance_from_its_site_Å": 4.74}, "most_kinetic_energy_of_another_atom": {"element": "N", "eV": 1.24, "fs": 62.5}, "closest_approaches_Å": {"N–N": 1.45, "N–Si": 1.49, "Si–Si": 2.42}, "error_of_the_PAW_files_for_two_free_atoms_that_close_as_percent_of_the_kick": {"N–N": 0.1, "N–Si": 0.1}}, "what_it_leaves_in_r²SCAN": {"kick_eV": 20.6, "the_struck_atom_ends": "between sites, 4.1 Å from its start", "empty_sites": [{"element": "N", "from_the_struck_atom's_site_Å": 0.0}], "atoms_out_of_place": 2, "those_atoms": [{"atom": "the struck N (number 8)", "moved_Å": 4.12, "nearest_site": "N", "from_that_site_Å": 1.25, "from_the_nearest_empty_site_or_its_periodic_image_Å": 4.12, "neighbours_Å": [["N", 1.64], ["Si", 1.74], ["Si", 1.78]]}, {"atom": "another Si (number 112)", "moved_Å": 0.9, "nearest_site": "Si", "from_that_site_Å": 0.9, "from_the_nearest_empty_site_or_its_periodic_image_Å": 2.63, "neighbours_Å": [["N", 1.67], ["N", 1.68], ["N", 1.7], ["N", 1.94], ["Si", 2.49]]}], "atoms_that_took_a_like_atom's_site": 0, "stored_energy_eV": 9.97, "stored_as_percent_of_the_kick": 48}, "energies_by_method": {"about": "Single points in VASP, without spin, on the r²SCAN structures from the kick of 20.6 eV, each less the perfect cell's energy in the same method. They show how far the methods agree on the energies behind the threshold, and aren't thresholds themselves.", "potential_energy_of_its_highest_frame": {"r²SCAN": {"eV": 16.46}, "PBEsol": {"eV": 15.07, "percent_over_r²SCAN": -8.4}, "RPBE": {"eV": 15.26, "percent_over_r²SCAN": -7.3}, "HSE06": {"eV": 16.45, "percent_over_r²SCAN": -0.1}, "with_other_settings": {"r²SCAN on four k-points": {"eV": 16.47, "percent_over_r²SCAN": 0.1}, "r²SCAN at 900 eV, with the PAW files Si_GW, N_h_GW": {"eV": 16.48, "percent_over_r²SCAN": 0.1}}, "the_methods_agree_on_its_sign": true}, "energy_stored_in_the_relaxed_damage": {"r²SCAN": {"eV": 9.97}, "PBEsol": {"eV": 9.12, "percent_over_r²SCAN": -8.5}, "RPBE": {"eV": 9.27, "percent_over_r²SCAN": -7.1}, "HSE06": {"eV": 9.9, "percent_over_r²SCAN": -0.8}, "with_other_settings": {"r²SCAN on four k-points": {"eV": 9.98, "percent_over_r²SCAN": 0.1}, "r²SCAN at 900 eV, with the PAW files Si_GW, N_h_GW": {"eV": 9.98, "percent_over_r²SCAN": 0.1}}, "the_methods_agree_on_its_sign": true}, "spin": "In r²SCAN, a start from parallel moments on the atoms around the damage finds no lower state with spin."}, "projectiles_from_r²SCAN's_threshold_for_any_damage": {"about": "The least energy with which each could hand a free atom of this element 19.7 eV, in one head-on collision. These aren't a real ion's thresholds: it loses energy on its way in and pushes on several atoms at once, but in a compound can hand on more by way of another element's atom.", "ions_eV": {"H": 78.6, "He": 28.5, "B": 20.0, "F": 20.2, "Ar": 25.6, "As": 37.1, "Xe": 56.5}, "electron_keV": 113.0}, "structures": {"about": "Lengths are in Å, positions are Cartesian, and atoms are counted from 0.", "primitive_cell": {"symbols": ["Si", "Si", "Si", "Si", "Si", "Si", "N", "N", "N", "N", "N", "N", "N", "N"], "cell": [[7.6021, 0.0, 0.0], [-3.8011, 6.5836, 0.0], [0.0, 0.0, 2.9051]], "positions": [[-1.592, 5.0628, 2.1788], [5.3931, 1.5208, 0.7263], [3.5885, 3.9102, 0.7263], [0.2125, 2.6735, 2.1788], [1.3795, 5.431, 2.1788], [2.4215, 1.1527, 0.7263], [0.0, 4.3891, 2.1788], [3.8011, 2.1945, 0.7263], [2.3935, 0.2036, 2.1788], [1.4075, 6.38, 0.7263], [-2.428, 4.6126, 0.7263], [6.229, 1.9711, 2.1788], [2.7806, 4.409, 2.1788], [1.0204, 2.1746, 0.7263]]}, "struck_atom_of_the_primitive_cell": 8, "supercell_in_primitive_vectors": [[2, 1, 0], [1, -1, 1], [1, 0, -4]], "struck_atom_of_the_supercell": {"number": 8, "starts_at": [2.394, 0.204, 2.179]}, "supercell_after_the_kick_of_20.6_eV": {"symbols": ["Si", "Si", "Si", "Si", "Si", "Si", "N", "N", "N", "N", "N", "N", "N", "N", "Si", "Si", "Si", "Si", "Si", "Si", "N", "N", "N", "N", "N", "N", "N", "N", "Si", "Si", "Si", "Si", "Si", "Si", "N", "N", "N", "N", "N", "N", "N", "N", "Si", "Si", "Si", "Si", "Si", "Si", "N", "N", "N", "N", "N", "N", "N", "N", "Si", "Si", "Si", "Si", "Si", "Si", "N", "N", "N", "N", "N", "N", "N", "N", "Si", "Si", "Si", "Si", "Si", "Si", "N", "N", "N", "N", "N", "N", "N", "N", "Si", "Si", "Si", "Si", "Si", "Si", "N", "N", "N", "N", "N", "N", "N", "N", "Si", "Si", "Si", "Si", "Si", "Si", "N", "N", "N", "N", "N", "N", "N", "N", "Si", "Si", "Si", "Si", "Si", "Si", "N", "N", "N", "N", "N", "N", "N", "N", "Si", "Si", "Si", "Si", "Si", "Si", "N", "N", "N", "N", "N", "N", "N", "N", "Si", "Si", "Si", "Si", "Si", "Si", "N", "N", "N", "N", "N", "N", "N", "N", "Si", "Si", "Si", "Si", "Si", "Si", "N", "N", "N", "N", "N", "N", "N", "N", "Si", "Si", "Si", "Si", "Si", "Si", "N", "N", "N", "N", "N", "N", "N", "N"], "cell": [[11.4032, 6.5836, 0.0], [11.4032, -6.5836, 2.9051], [7.6021, 0.0, -11.6204]], "positions": [[-1.59, 5.09, 2.18], [5.39, 1.52, 0.72], [3.59, 3.91, 0.73], [0.18, 2.7, 2.18], [1.4, 5.45, 2.17], [2.41, 1.16, 0.87], [0.0, 4.42, 2.17], [3.8, 2.2, 0.73], [-0.65, -1.06, 4.66], [1.45, 6.43, 0.71], [-2.43, 4.63, 0.73], [6.23, 1.95, 2.17], [2.78, 4.41, 2.17], [1.0, 2.18, 0.75], [6.01, 5.05, -6.54], [13.0, 1.53, -7.99], [11.19, 3.92, -7.99], [7.79, 2.64, -6.55], [8.98, 5.4, -6.54], [10.01, 1.16, -8.12], [7.6, 4.37, -6.55], [11.41, 2.2, -8.0], [9.99, 0.2, -6.62], [9.04, 6.35, -7.99], [5.17, 4.64, -8.0], [13.84, 1.98, -6.54], [10.39, 4.4, -6.53], [8.6, 2.17, -8.02], [6.02, 5.04, -3.64], [13.0, 1.52, -5.1], [11.21, 3.91, -5.09], [7.81, 2.65, -3.65], [8.99, 5.42, -3.64], [10.02, 1.14, -5.14], [7.61, 4.37, -3.64], [11.4, 2.19, -5.1], [10.0, 0.21, -3.66], [9.01, 6.37, -5.09], [5.18, 4.6, -5.08], [13.83, 1.97, -3.64], [10.4, 4.41, -3.64], [8.61, 2.15, -5.11], [6.01, 5.05, -0.73], [12.99, 1.53, -2.19], [11.2, 3.92, -2.18], [7.81, 2.66, -0.74], [8.97, 5.44, -0.75], [10.03, 1.15, -2.2], [7.6, 4.38, -0.75], [11.4, 2.2, -2.19], [10.0, 0.21, -0.74], [9.01, 6.38, -2.2], [5.17, 4.6, -2.18], [13.83, 1.98, -0.74], [10.37, 4.42, -0.74], [8.62, 2.16, -2.19], [5.99, 5.06, 2.18], [12.96, 1.55, 0.69], [11.11, 3.91, 0.73], [7.8, 2.68, 2.17], [8.91, 5.47, 2.16], [10.0, 1.15, 0.72], [7.57, 4.38, 2.14], [11.37, 2.2, 0.72], [10.0, 0.22, 2.18], [8.97, 6.4, 0.69], [5.16, 4.61, 0.72], [13.78, 2.23, 2.16], [10.32, 4.43, 2.16], [8.61, 2.17, 0.71], [13.64, 5.07, -6.53], [20.53, 1.59, -7.95], [18.72, 4.08, -7.93], [15.43, 2.72, -6.54], [16.65, 5.52, -6.59], [17.62, 1.2, -8.0], [15.23, 4.43, -6.56], [18.97, 2.27, -8.01], [17.61, 0.23, -6.55], [16.32, 6.47, -8.08], [12.77, 4.62, -7.98], [21.43, 1.97, -6.52], [17.88, 4.09, -6.33], [16.2, 2.18, -8.0], [13.62, 5.06, -3.62], [20.63, 1.48, -5.05], [18.84, 3.82, -4.95], [15.42, 2.66, -3.64], [16.59, 5.41, -3.64], [17.63, 1.14, -5.07], [15.21, 4.37, -3.62], [19.04, 2.12, -4.99], [17.59, 0.19, -3.62], [16.57, 6.38, -5.06], [12.79, 4.61, -5.08], [21.46, 1.95, -3.61], [18.0, 4.39, -3.56], [16.22, 2.16, -5.08], [13.61, 5.06, -0.69], [20.61, 1.51, -2.17], [18.81, 3.91, -2.13], [15.42, 2.66, -0.74], [16.58, 5.42, -0.72], [17.64, 1.14, -2.18], [15.2, 4.37, -0.7], [19.02, 2.19, -2.14], [17.62, 0.18, -0.73], [16.61, 6.36, -2.17], [12.79, 4.62, -2.15], [21.45, 1.97, -0.72], [17.98, 4.41, -0.69], [16.23, 2.15, -2.18], [13.61, 4.16, 2.17], [20.61, 1.52, 0.73], [18.81, 3.91, 0.75], [15.56, 2.62, 2.17], [16.59, 5.44, 2.18], [17.67, 1.11, 0.72], [15.28, 4.32, 2.16], [19.02, 2.19, 0.74], [17.61, 0.19, 2.18], [16.58, 6.38, 0.74], [12.76, 4.53, 0.74], [21.44, 1.98, 2.18], [17.99, 4.41, 2.19], [16.24, 2.1, 0.7], [21.19, 5.07, -6.57], [28.19, 1.53, -8.0], [26.4, 3.92, -7.97], [23.01, 2.67, -6.52], [24.16, 5.44, -6.54], [25.25, 1.12, -7.97], [22.79, 4.38, -6.55], [26.6, 2.2, -7.98], [25.16, 0.2, -6.53], [24.17, 6.39, -8.0], [20.44, 4.48, -8.01], [29.01, 2.0, -6.54], [25.58, 4.44, -6.54], [23.83, 2.12, -7.97], [21.22, 5.07, -3.64], [28.13, 1.55, -5.11], [26.38, 3.95, -5.08], [23.03, 2.68, -3.61], [24.18, 5.44, -3.63], [25.23, 1.15, -5.07], [22.81, 4.39, -3.62], [26.56, 2.25, -5.08], [25.16, 0.22, -3.61], [24.2, 6.38, -5.09], [20.39, 4.59, -5.08], [29.0, 1.96, -3.65], [25.59, 4.44, -3.62], [23.82, 2.18, -5.07], [21.23, 5.07, -0.72], [28.19, 1.51, -2.18], [26.39, 3.91, -2.18], [23.03, 2.68, -0.71], [24.21, 5.44, -0.72], [25.22, 1.15, -2.15], [22.82, 4.4, -0.69], [26.6, 2.2, -2.17], [25.19, 0.21, -0.68], [24.21, 6.39, -2.17], [20.39, 4.61, -2.17], [29.03, 1.96, -0.73], [25.6, 4.42, -0.72], [23.84, 2.2, -2.15], [21.22, 5.08, 2.19], [28.2, 1.5, 0.72], [26.4, 3.9, 0.73], [23.02, 2.68, 2.19], [24.2, 5.45, 2.19], [25.22, 1.14, 0.79], [22.82, 4.41, 2.19], [26.6, 2.18, 0.75], [25.17, 0.2, 2.28], [24.26, 6.42, 0.74], [20.39, 4.62, 0.73], [29.03, 1.95, 2.18], [25.58, 4.41, 2.18], [23.83, 2.18, 0.75]]}}, "run_times": ["r²SCAN relaxation of the crystal's own cell in VASP (14 atoms): 129 s on 16 vCPUs (Intel Xeon).", "r²SCAN relaxation in VASP (182 atoms): 429 s on 32 vCPUs (AMD EPYC).", "a leg of a r²SCAN trajectory in VASP, 11 runs (182 atoms): 518 to 3,684 s each on 32 vCPUs (AMD EPYC, Intel Xeon).", "r²SCAN relaxation after a trajectory, in VASP (182 atoms): 534 s on 32 vCPUs (AMD EPYC).", "single points in VASP (r²SCAN, PBEsol, RPBE), 3 runs (182 atoms): 281 to 2,126 s each on 32 vCPUs (AMD EPYC).", "single point in VASP (r²SCAN), 7 runs (182 atoms): 230 to 556 s each on 32 vCPUs (AMD EPYC, Intel Xeon).", "single points in VASP (r²SCAN, HSE06), 3 runs (182 atoms): 913 to 1,336 s each on 32 vCPUs (AMD EPYC).", "r²SCAN single point in VASP, with Bader's charges by critic2 (182 atoms): 214 s on 32 vCPUs (AMD EPYC)."]}